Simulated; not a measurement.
{"formula": "CsOsF6", "space_group": "R-3", "property": "magnetic ground state among collinear orders", "method": {"name": "r²SCAN", "program": "dft", "known_error": "On insulators without a U in our tests, it told rightly whether a magnet has a net moment or is an antiferromagnet in 124 of 135, missed measured ordered moments by 0.4 μB on average, and gave an order to 9 of 22 that really have none. Its competing phases and elements may have used any of our builds. Put on one zero, their energies agreed within 0.13 meV per atom in nine of ten, but about one magnetic run in fifty ended in another state."}, "notes": ["The moments are spins alone, and a site's is that within a sphere whose radius is about 0.4 of its atom's shortest bond. That holds only a third to three quarters of a 4d or 5d ion's spin.", "The values with spin–orbit coupling rest on a further run, with no atom moved and the spins started along c. All the others leave it out.", "With spin–orbit coupling a gap in r²SCAN is usually too narrow, so it needn't be nearer the real one than the gap without.", "The magnetic orders were compared without spin–orbit coupling, which is strong on Os, and can change which is lowest."], "caution": "Some of these results are doubtful; see the notes after them.", "structure": {"cell": {"a": 7.851, "c": 8.005}, "sites": [["Cs", "3a", 0, 0, 0], ["Os", "3b", 0, 0, 0.5], ["F", "18f", 0.0495, 0.2148, 0.6387]], "relaxed_in": "r²SCAN", "starting_structure": "a calculated one, made by putting other elements into a structure from the Materials Project or the Crystallography Open Database and relaxing it with the learned potential PET-OMat"}, "values": {"magnetic_order": "antiferromagnetic", "kind_of_order_is_decided_in_this_method": true, "net_moment_μB_per_formula_unit": 0.0, "site_moments_μB": {"Os": [1.42, -1.42], "F": [0.12, -0.12]}, "with_spin_orbit": {"sizes_of_spin_moments_μB": {"Os": 1.37}}, "without_it_on_the_same_k_points": {"sizes_of_spin_moments_μB": {"Os": 1.42}}, "list_of_orders": [{"order": "the ground state's order (spins opposed in all of the Os–Os pairs at 5.26 Å)", "energy_meV_per_magnetic_atom": -0.8}, {"order": "spins opposed in 2/3 of the Os–Os pairs at 5.26 Å", "energy_meV_per_magnetic_atom": -0.5}, {"order": "spins opposed in half of the Os–Os pairs at 5.26 Å", "energy_meV_per_magnetic_atom": -0.4}, {"order": "spins opposed in 1/3 of the Os–Os pairs at 5.26 Å", "energy_meV_per_magnetic_atom": -0.3}, {"order": "parallel spins", "energy_meV_per_magnetic_atom": 0}]}, "ground_state": {"method": "r²SCAN", "program": "dft", "energy_above_hull_meV_per_atom": 0}, "notes_on_the_results": {"notes": ["By their coarse meshes of k-points, the list's energies can be several meV off.", "The lowest orders that were compared lie within 1 meV per magnetic atom of each other, so in this method the crystal would order only below about 10 K, if at all, unless other pairs of spins couple more strongly.", "Spins are opposed in all of the Os–Os pairs at 5.26 Å and in none at 7.00 Å. The spins form alternating (001) layers, 2.7 Å apart.", "This is the lowest state found from six collinear starts. The list's distances and energies, per Os, are from rougher runs with fewer k-points, on the structure relaxed from parallel spins. With the full k-points, and relaxed only where that promised a gain, this state lies 0.8 meV per Os below parallel spins. Relaxing this order promised next to no gain, so its structure is the one to which the parallel start relaxed. The list leaves out the state without moments, which lies at +1651.", "Without a U, the gap in r²SCAN of a compound with moments on an open d shell can be several times too narrow."]}}